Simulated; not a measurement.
{"formula": "Rb3(CO3)F", "space_group": "R-3c", "property": "orbital make-up of the electronic states", "method": {"name": "r²SCAN, with Löwdin's projections of the states", "program": "our DFT code", "known_error": "In our tests on 61 crystals, our DFT code and VASP agreed within 0.05 eV on a centre and 1 point on a share nine times in ten, but another choice of orbitals often changes a share by 10 to 60% of itself, and typically moves a centre by 0.1 eV, or by 0.3 for an early metal's d and 0.7 for a metal's p."}, "notes": ["Our DFT code projects the states on free atoms' orbitals, made orthogonal by Löwdin's method, and our own script averages over energy, so counts and shares are approximate.", "A shell's centre is the mean energy of the middle 80% of its filled states, over all its element's atoms, and its marks are the means around their 10% and 90% points. Its count includes its share of the bonds, so a formally empty shell has one too.", "What a shell has below the lowest energy that is counted, as in the 2s bands of N, O and F, is left out, so its count can be short.", "Energies are from the valence-band top, and states are counted down to −12 eV, or −17 for Rb 4p. A shell may have gaps between its marks, so its centre is a mean and needn't be a level. Weight in a distant band can pull a mark far out, and the centre too.", "The shares of the highest filled and the lowest empty state are means over any states that are degenerate with them. Those within 0.3 eV can differ, since a flatter band nearby can outweigh that state.", "These states are calculated without spin–orbit coupling, which would split Rb 4p.", "The remaining notes are on the crystal's structure and ground state.", "The gap in r²SCAN is typically 20 to 30% too narrow, by our tests."], "caution": "Some of these results are doubtful; see the notes after them.", "structure": {"cell": {"a": 7.809, "c": 17.018}, "sites": [["Rb", "18e", 0.4283, 0, 0.25], ["C", "6a", 0, 0, 0.25], ["O", "18e", 0.8339, 0, 0.25], ["F", "6b", 0, 0, 0]], "relaxed_in": "r²SCAN", "starting_structure": "a measured one from the Crystallography Open Database"}, "values": {"filled_shells": {"Rb 4p": {"electrons_per_atom": 6.0, "centre_eV": -9.79, "lower_mark_eV": -10.2, "upper_mark_eV": -9.4}, "C 2p": {"electrons_per_atom": 1.4, "centre_eV": -5.59, "lower_mark_eV": -5.7, "upper_mark_eV": -5.5}, "O 2p": {"electrons_per_atom": 4.9, "centre_eV": -2.74, "lower_mark_eV": -6.4, "upper_mark_eV": -0.5}, "F 2p": {"electrons_per_atom": 5.9, "centre_eV": -2.86, "lower_mark_eV": -3.1, "upper_mark_eV": -2.6}}, "shares_within_0.3_eV_of_the_valence_band_top_percent": {"O 2p": 98, "the rest": 2}, "shares_within_0.3_eV_of_the_conduction_band_bottom_percent": {"O 2p": 1, "the rest": 99}, "shares_of_the_highest_filled_state_percent": {"O 2p": 99, "the rest": 1}, "shares_of_the_lowest_empty_state_percent": {"the rest": 100}}, "ground_state": {"method": "r²SCAN", "program": "our DFT code", "energy_above_hull_meV_per_atom": 6, "magnetic_order": "none"}, "notes_on_the_results": {"notes": ["The highest energy at which Rb 4p holds most of the states is −9.35 eV, and the next band begins 1.70 eV above that.", "The rest of the states lies in shells that aren't named, such as most elements' outer s, or in no orbital, as between the atoms. At the conduction-band bottom it is so large that the named shells are a poor description. Most metals' empty p shells aren't projected on, so their neighbours' counts and shares take in part of that weight."]}, "run_times": {"this_property": ["Our DFT code, r²SCAN single point with density of states (16 atoms, 4×4×4 k-mesh, 9×9×9 k-mesh for the density of states): 14 s on 16 vCPUs (AMD EPYC)."]}}